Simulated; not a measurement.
{"formula": "Sb2Se3", "space_group": "P2_1/m", "property": "relaxed structure and formation energy", "method": {"name": "r²SCAN+rVV10", "program": "dft", "known_error": "On layered crystals in our tests, it missed measured formation enthalpies by 0.08 eV per atom and volumes by 1.9% on average. Its competing phases and elements may have used any of our builds. Put on one zero, their energies agreed within 0.13 meV per atom in nine of ten, but about one magnetic run in fifty ended in another state."}, "notes": ["The values with spin–orbit coupling rest on a further run, with no atom moved. All the others leave it out.", "The hull is built from a list of measured and predicted phases of these elements, in the same method. Most of those were relaxed by a learned potential and then loosely by DFT, which in a few left the potential's cell as it was.", "A label such as Sb1 counts that element's sites, in the structure's order.", "The formation energy is relative to rhombohedral Sb and trigonal Se."], "caution": "Some of these results are doubtful; see the notes after them.", "values": {"formation_energy_eV_per_atom": -0.246, "energy_above_hull_meV_per_atom": 43, "cohesive_energy_eV_per_atom": 2.98, "band_gap_eV": 0.32, "gap_is_direct": false, "least_direct_gap_eV": 0.6, "density_g_per_cm3": 5.65, "volume_Å3_per_atom": 28.25, "magnetic_order": "none", "formation_energy_with_spin_orbit_eV_per_atom": -0.237, "band_gap_with_spin_orbit_eV": 0.23, "least_direct_gap_with_spin_orbit_eV": 0.49, "dimensions_of_bonding": 2, "is_polar": false, "nearest_neighbours_Å": {"Sb–Se": 2.61}, "neighbours": {"Sb1": "5 Se (1 at 2.61, 2 at 2.86 and 2 at 2.92 Å)", "Sb2": "6 Se (5 at 2.62 to 2.92 and 1 at 3.45 Å) [1 more Se at 4.11 Å]", "Se1": "3 Sb (1 at 2.62 and 2 at 2.82 Å)", "Se2": "3 Sb (1 at 2.61 and 2 at 2.86 Å)", "Se3": "5 Sb (4 at 2.92 and 1 at 3.45 Å)"}, "shortest_distances_of_other_pairs_Å": {"Sb–Sb": 3.72}, "lowest_mixture_of_other_formulas": [{"formula": "SbSe2", "space_group": "C2/m", "share_of_atoms": 0.514, "formation_energy_eV_per_atom": -0.242, "structure_is_by_analogy": true}, {"formula": "Sb8Se9", "space_group": "R-3m", "share_of_atoms": 0.486, "formation_energy_eV_per_atom": -0.235, "structure_is_by_analogy": true}], "energy_above_that_mixture_meV_per_atom": -7}, "measured": ["Measured on Sb2Se3 (phase not stated): band gap 1.2 eV (direct, approximate value).", "Measured on Sb2Se3 (orthorhombic, Pnma): band gap 1.2 eV.", "Measured on Sb2Se3 (orthorhombic, Pnma): band gap 1.2 eV (0 K, approximate).", "Measured on Sb2Se3 (Pnma): cohesive energy 2.82 eV per atom (heats of formation).", "Measured on Sb2Se3 (orthorhombic, Pnma): density 5.81 g/cm³ (298 K).", "Measured on Sb2Se3 (antimonselite, Pnma): density 5.88 g/cm³.", "Measured on Sb2Se3 (phase not stated): formation enthalpy -133 kJ/mol (298.15 K, derived from enthalpy of mixing at 935 K, liquid mixing calorimetry).", "Measured on Sb2Se3 (Pnma): formation enthalpy -127.9 kJ/mol (powder, 298.15 K, direct-synthesis block calorimetry).", "Measured on Sb2Se3 (Pnma): formation enthalpy -127.7 kJ/mol (298 K).", "Measured on Sb2Se3 (Pnma): smallest direct gap 1.22 eV.", "Measured on Sb2Se3 (orthorhombic, Pnma): smallest direct gap 1.17 eV (298 K).", "Measured on Sb2Se3 (phase not stated): smallest direct gap 1.17 eV (polycrystal, stoichiometric).", "Measured on Sb2Se3 (Pnma): volume 26.92 Å³/atom (diffraction).", "Measured on Sb2Se3 (Pnma): volume 27.09 Å³/atom (diffraction)."], "structure": {"cell": {"a": 6.317, "b": 3.997, "c": 11.278, "beta": 97.17}, "sites": [["Sb", "2e", 0.18, 0.25, 0.1252], ["Sb", "2e", 0.2367, 0.25, 0.4706], ["Se", "2e", 0.5888, 0.25, 0.3703], ["Se", "2e", 0.7721, 0.25, 0.0504], ["Se", "2e", 0.9334, 0.25, 0.7043]], "relaxed_in": "r²SCAN+rVV10", "before_relaxation": {"source": "a calculated one from the Open Quantum Materials Database", "space_group": "P2_1/m", "cell": {"a": 7.101, "b": 4.044, "c": 10.631, "beta": 99.6}, "sites": [["Sb", "2e", 0.1348, 0.25, 0.1416], ["Sb", "2e", 0.2625, 0.25, 0.5052], ["Se", "2e", 0.5355, 0.25, 0.3441], ["Se", "2e", 0.7699, 0.25, 0.0273], ["Se", "2e", 0.9538, 0.25, 0.6718]]}}, "notes_on_the_results": {"notes": ["DFT reaches this structure both by itself and after a learned potential has taken the relaxation's first steps. No distortion of lower symmetry was looked for, except any that an order of spins or orbitals brings, so the crystal may be unstable against one.", "With a gap as narrow as this crystal's, r²SCAN+rVV10 can put the wrong valley lowest, as it does in Ge.", "The crystal's relaxation moved far from the starting structure.", "Through its 5 Se, Sb1 shares edges with 5 Sb, and corners with 4 Sb (Sb–Se–Sb 135 to 144°). Through its 6 Se, Sb2 shares edges with 7 Sb, and corners with 4 Sb (Sb–Se–Sb 135 to 144°).", "The strongest bonds, judged by their lengths, form layers, and the shortest contact between those is Sb–Se at 3.45 Å.", "The crystal lies 43 meV per atom above another structure of this formula, a measured one (COD 1537807) in space group Pnma, whose strongest bonds, judged by their lengths, form chains. That structure has a formation energy of −0.289 eV per atom and 27.5 Å³ per atom, and is listed with 20 atoms in its primitive cell. On its own mesh of k-points, that structure's gap is 1.1 eV in r²SCAN+rVV10.", "No moments survive from a start with parallel spins.", "The band gap is indirect, from Γ to the zone-boundary point k = (0.5, 0, −0.5). The least direct gap lies at Γ. Here k is in the reciprocal axes of the conventional cell.", "In r²SCAN+rVV10, a gap as narrow as this crystal's is often half the real one, or less."]}, "run_times": {"relaxation_and_ground_state": ["The learned potential PET-MAD, first guess at the structure, which DFT may not use (10 atoms): 12 s on 4 vCPUs (Intel Xeon).", "r²SCAN+rVV10 single point, 3 runs (10 atoms): from 9 s (48 k-points) to 15 s (36 k-points, spin-polarised) on 4 vCPUs (AMD EPYC), summing to 39 s.", "r²SCAN+rVV10 relaxation, 5 runs (10 atoms): from 5 s (144 k-points, 2 steps) to 15 s (60 k-points, 12 steps) on 16 vCPUs (AMD EPYC), summing to 47 s.", "r²SCAN+rVV10 single point with band energies (10 atoms, 80 k-points, bands at 150 k-points): 9 s on 16 vCPUs (AMD EPYC).", "r²SCAN+rVV10 single point with band energies (10 atoms, 80 k-points, bands at 21 k-points): 13 s on 4 vCPUs (AMD EPYC).", "r²SCAN+rVV10+SOC single point with band energies (10 atoms, 48 k-points, bands at 13 k-points): 14 s on 16 vCPUs (AMD EPYC).", "Together these used 23 vCPU-minutes."]}}